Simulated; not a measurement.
{"formula": "SrLaNi8B2", "space_group": "P6/mmm", "property": "electric field gradients and quadrupole couplings", "method": {"name": "r²SCAN", "program": "our DFT code", "known_error": "In our tests on 74 crystals, 83 quadrupole couplings of various elements lay typically 10% from the measured ones, and within 25% four times in five, though small ones can be far off."}, "notes": ["The gradients are for atoms at rest. Vzz is the tensor's principal value of largest size. A coupling is the size of eQVzz/h, for the isotope's tabulated quadrupole moment Q (Stone, IAEA, INDC(NDS)-0833, 2021). A site's number counts its element's sites in the structure's order."], "caution": "Some of these results are doubtful; see the notes after them.", "structure": {"cell": {"a": 5.087, "c": 6.849}, "sites": [["Sr", "1a", 0, 0, 0], ["La", "1b", 0, 0, 0.5], ["Ni", "2d", "1/3", "2/3", 0.5], ["Ni", "6i", 0.5, 0, 0.2039], ["B", "2c", "1/3", "2/3", 0]], "relaxed_in": "r²SCAN", "starting_structure": "a calculated one, made by putting other elements into a structure from the Materials Project or the Crystallography Open Database and relaxing it with the learned potential PET-OMat"}, "values": {"sites": {"Sr": {"Vzz_1e21_V_per_m2": 15.2, "asymmetry": 0.0, "isotope": "87Sr", "quadrupole_coupling_size_MHz": 112, "highest_NQR_line_MHz": 18.7}, "La": {"Vzz_1e21_V_per_m2": 12.3, "asymmetry": 0.0, "isotope": "139La", "quadrupole_coupling_size_MHz": 61.3, "highest_NQR_line_MHz": 13.1}, "Ni1": {"Vzz_1e21_V_per_m2": -2.69, "asymmetry": 0.0, "isotope": "61Ni", "quadrupole_coupling_size_MHz": 10.5, "highest_NQR_line_MHz": 5.26}, "Ni2": {"Vzz_1e21_V_per_m2": -3.12, "asymmetry": 0.52, "isotope": "61Ni", "quadrupole_coupling_size_MHz": 12.2, "highest_NQR_line_MHz": 6.37}, "B": {"Vzz_1e21_V_per_m2": -0.41, "asymmetry": 0.0, "Vzz_axis": "along c", "isotope": "11B", "quadrupole_coupling_size_MHz": 0.399, "highest_NQR_line_MHz": 0.199}}}, "ground_state": {"method": "r²SCAN", "program": "our DFT code", "energy_above_hull_meV_per_atom": 1, "magnetic_order": "none"}, "notes_on_the_results": {"notes": ["By Löwdin's projections, B's p orbital along the axis of Vzz holds 1.00 electrons, and the two across it 0.89 each on average. These counts move charge from anions to cations, so they compare only between sites with like neighbours, and to about 0.03 electron. In our tests an imbalance of under 0.2 electron followed the gradient poorly.", "The gradient at Ni1 and Ni2 is less sure than the known error says. In our repeats of gradients over 0.3 × 10²¹ V/m² that passed our other checks, our DFT code's and VASP's sizes differed by over a quarter at 17 of 48 sites of Ni and 12 of 44 of Ir, against 4% of all others.", "At Sr, La, Ni1 and Ni2, a coarser mesh of k-points may change the gradient by up to a quarter, or by 0.04 × 10²¹ V/m² where it is small."]}, "run_times": {"this_property": ["Our DFT code, r²SCAN single point with electric field gradients (12 atoms, 1,690 k-points): 17 s on 16 vCPUs (AMD EPYC).", "Our DFT code, r²SCAN single point with electric field gradients (12 atoms, 800 k-points): 33 s on 4 vCPUs (AMD EPYC).", "Our DFT code, r²SCAN single point (12 atoms, 800 k-points): 38 s on 4 vCPUs (AMD EPYC).", "Together these used 9.3 vCPU-minutes."]}}